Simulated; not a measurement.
{"series": "GaN with 4 X on cation sites and 4 Hf on cation sites, in a cell of 48 formula units, stress-free", "what_changes": "the element X", "about": "These values are gathered from the members' own records, and the series may have further members that aren't given here. A pair of members is compared in the methods that have both. The methods disagree on it if two put it in opposite orders, each by more than any stated margin, and it's otherwise too close to tell if one is within that margin. Signs are counted likewise. A percentage is null where the mean size is within the margin. Agreement between methods doesn't show that they're right.", "quantities": [{"quantity": "the rock salt phase's energy over the wurtzite phase's, in meV per formula unit", "methods_and_checks": ["DFT, from structures that the learned potential PET-MAD proposed. Each semilocal functional has its own relaxations, and any other method is a single point on those of r²SCAN+rVV10. Rock salt's cations are always quasi-random. The nearest checks against measurements follow, for r²SCAN+rVV10. The dopant's share past which rock salt is lower than wurtzite, against where it first appears in films: 33% off on 4 values (mark 25%). This missed our marks. It's 49% against 35 to 40% in AlScN, 37% against 58% in ZnMgO, and 19% against 30% in AlCrN."], "members": [{"member": "Mg", "r²SCAN+rVV10": 622.6, "r²SCAN": 677.8, "PBEsol": 594.0, "LDA": 603.2, "HSE06": 681.6}, {"member": "Ca", "note": "Its own record lists a doubt. In r²SCAN, the rock salt phase distorted past our own limit of 0.40 Å rms.", "r²SCAN+rVV10": 597.8, "PBEsol": 564.7, "LDA": 571.5, "HSE06": 663.3}, {"member": "Zn", "r²SCAN+rVV10": 689.6, "r²SCAN": 745.6, "PBEsol": 663.8, "LDA": 677.8, "HSE06": 748.8}, {"member": "Be", "r²SCAN+rVV10": 704.2, "r²SCAN": 751.7, "PBEsol": 672.6, "LDA": 686.4, "HSE06": 751.3}, {"member": "Sr", "note": "No value, as the rock salt phase distorted past our own limit of 0.40 Å rms."}], "agreement": {"margin": 2.0, "all methods": {"on_each_member's_sign": {"agree": 4, "disagree": 0}, "on_each_pair's_order": {"agree": 6, "disagree": 0}}, "PBEsol against r²SCAN+rVV10": {"on_each_member's_sign": {"agree": 4, "disagree": 0}, "on_each_pair's_order": {"agree": 6, "disagree": 0}, "mean_difference": -29.8, "mean_absolute_difference_as_percent_of_the_mean_size": 4.6, "mean_absolute_difference_in_changes_between_members_as_percent_of_their_mean_size": 6.4}, "LDA against r²SCAN+rVV10": {"on_each_member's_sign": {"agree": 4, "disagree": 0}, "on_each_pair's_order": {"agree": 6, "disagree": 0}, "mean_difference": -18.8, "mean_absolute_difference_as_percent_of_the_mean_size": 2.9, "mean_absolute_difference_in_changes_between_members_as_percent_of_their_mean_size": 11.7}, "HSE06 against r²SCAN+rVV10": {"on_each_member's_sign": {"agree": 4, "disagree": 0}, "on_each_pair's_order": {"agree": 6, "disagree": 0}, "mean_difference": 57.7, "mean_absolute_difference_as_percent_of_the_mean_size": 8.8, "mean_absolute_difference_in_changes_between_members_as_percent_of_their_mean_size": 14.3}, "r²SCAN against r²SCAN+rVV10": {"on_each_member's_sign": {"agree": 3, "disagree": 0}, "on_each_pair's_order": {"agree": 3, "disagree": 0}, "mean_difference": 52.9, "mean_absolute_difference_as_percent_of_the_mean_size": 7.9, "mean_absolute_difference_in_changes_between_members_as_percent_of_their_mean_size": 10.4}}}, {"quantity": "the wurtzite phase's gap, in eV", "methods_and_checks": ["DFT, from structures that the learned potential PET-MAD proposed. Each semilocal functional has its own relaxations, and any other method is a single point on those of r²SCAN+rVV10. The gap counts a defect's level. The nearest checks against measurements follow. The HSE06 gap, against AlScN, AlBN, AlYN and ZnMgO films: 12% off on 13 values (mark 10%); the changes are 39% off; 7 of 8 go the right way. This missed our marks."], "members": [{"member": "Mg", "r²SCAN+rVV10": 2.27, "r²SCAN": 2.27, "PBEsol": 1.8, "LDA": 2.01, "HSE06": 3.11}, {"member": "Ca", "r²SCAN+rVV10": 2.06, "r²SCAN": 2.06, "PBEsol": 1.61, "LDA": 1.81, "HSE06": 2.94}, {"member": "Zn", "r²SCAN+rVV10": 2.03, "r²SCAN": 2.03, "PBEsol": 1.58, "LDA": 1.79, "HSE06": 2.91}, {"member": "Be", "r²SCAN+rVV10": 2.4, "r²SCAN": 2.4, "PBEsol": 1.93, "LDA": 2.13, "HSE06": 3.22}, {"member": "Sr", "r²SCAN+rVV10": 1.75, "r²SCAN": 1.75, "PBEsol": 1.33, "LDA": 1.51, "HSE06": 2.64}], "agreement": {"margin": 0.03, "all methods": {"on_each_member's_sign": {"agree": 5, "disagree": 0}, "on_each_pair's_order": {"agree": 9, "disagree": 0, "too_close_to_tell": 1}}, "r²SCAN against r²SCAN+rVV10": {"on_each_member's_sign": {"agree": 5, "disagree": 0}, "on_each_pair's_order": {"agree": 9, "disagree": 0, "too_close_to_tell": 1}, "mean_difference": 0.0, "mean_absolute_difference_as_percent_of_the_mean_size": 0.0, "mean_absolute_difference_in_changes_between_members_as_percent_of_their_mean_size": 0.0}, "PBEsol against r²SCAN+rVV10": {"on_each_member's_sign": {"agree": 5, "disagree": 0}, "on_each_pair's_order": {"agree": 9, "disagree": 0, "too_close_to_tell": 1}, "mean_difference": -0.452, "mean_absolute_difference_as_percent_of_the_mean_size": 21.5, "mean_absolute_difference_in_changes_between_members_as_percent_of_their_mean_size": 7.8}, "LDA against r²SCAN+rVV10": {"on_each_member's_sign": {"agree": 5, "disagree": 0}, "on_each_pair's_order": {"agree": 9, "disagree": 0, "too_close_to_tell": 1}, "mean_difference": -0.252, "mean_absolute_difference_as_percent_of_the_mean_size": 12.0, "mean_absolute_difference_in_changes_between_members_as_percent_of_their_mean_size": 5.2}, "HSE06 against r²SCAN+rVV10": {"on_each_member's_sign": {"agree": 5, "disagree": 0}, "on_each_pair's_order": {"agree": 9, "disagree": 0, "too_close_to_tell": 1}, "mean_difference": 0.862, "mean_absolute_difference_as_percent_of_the_mean_size": 41.0, "mean_absolute_difference_in_changes_between_members_as_percent_of_their_mean_size": 11.7}}}, {"quantity": "the barrier to uniform reversal by the layered hexagonal structure, in meV per formula unit", "methods_and_checks": ["DFT, from structures that the learned potential PET-MAD proposed. Each semilocal functional has its own relaxations, and any other method is a single point on those of r²SCAN+rVV10. A barrier is its top over the starting state, so it leaves out the larger climb from any lower structure on the way. Barriers have no measured values. The nearest checks against measurements follow, for r²SCAN+rVV10. The steepest slope of a uniform reversal's energy against its polarisation, in stress-free cells, against alloy films' coercive fields: 4.0 times as large on 9 values (mark 50%). This missed our marks. In clamped AlScN it's 6 times. Films switch by nuclei and moving walls. That slope's relative changes, against those of coercive fields: the changes are 39% off; 12 of 14 go the right way. This met our marks."], "members": [{"member": "Mg", "r²SCAN+rVV10": 340.4, "r²SCAN": 348.3, "PBEsol": 322.4, "LDA": 333.3, "HSE06": 343.0}, {"member": "Ca", "r²SCAN+rVV10": 341.0, "r²SCAN": 349.6, "PBEsol": 317.9, "LDA": 326.9, "HSE06": 347.0}, {"member": "Zn", "r²SCAN+rVV10": 363.5, "r²SCAN": 370.0, "PBEsol": 344.7, "LDA": 358.3, "HSE06": 363.9}, {"member": "Be", "r²SCAN+rVV10": 366.6, "r²SCAN": 370.4, "PBEsol": 348.2, "LDA": 362.3, "HSE06": 363.8}, {"member": "Sr", "r²SCAN+rVV10": 384.1, "r²SCAN": 390.6, "PBEsol": 355.4, "LDA": 368.2, "HSE06": 387.2}], "agreement": {"margin": 2.0, "all methods": {"on_each_member's_sign": {"agree": 5, "disagree": 0}, "on_each_pair's_order": {"agree": 8, "disagree": 1, "too_close_to_tell": 1}}, "r²SCAN against r²SCAN+rVV10": {"on_each_member's_sign": {"agree": 5, "disagree": 0}, "on_each_pair's_order": {"agree": 8, "disagree": 0, "too_close_to_tell": 2}, "mean_difference": 6.66, "mean_absolute_difference_as_percent_of_the_mean_size": 1.9, "mean_absolute_difference_in_changes_between_members_as_percent_of_their_mean_size": 9.7}, "PBEsol against r²SCAN+rVV10": {"on_each_member's_sign": {"agree": 5, "disagree": 0}, "on_each_pair's_order": {"agree": 9, "disagree": 0, "too_close_to_tell": 1}, "mean_difference": -21.4, "mean_absolute_difference_as_percent_of_the_mean_size": 6.0, "mean_absolute_difference_in_changes_between_members_as_percent_of_their_mean_size": 23.1}, "LDA against r²SCAN+rVV10": {"on_each_member's_sign": {"agree": 5, "disagree": 0}, "on_each_pair's_order": {"agree": 9, "disagree": 0, "too_close_to_tell": 1}, "mean_difference": -9.32, "mean_absolute_difference_as_percent_of_the_mean_size": 2.6, "mean_absolute_difference_in_changes_between_members_as_percent_of_their_mean_size": 28.4}, "HSE06 against r²SCAN+rVV10": {"on_each_member's_sign": {"agree": 5, "disagree": 0}, "on_each_pair's_order": {"agree": 8, "disagree": 0, "too_close_to_tell": 2}, "mean_difference": 1.86, "mean_absolute_difference_as_percent_of_the_mean_size": 0.8, "mean_absolute_difference_in_changes_between_members_as_percent_of_their_mean_size": 18.0}}}, {"quantity": "the barrier on the lowest free path found, in meV per formula unit", "methods_and_checks": ["DFT, from structures that the learned potential PET-MAD proposed. Each semilocal functional has its own relaxations, and any other method is a single point on those of r²SCAN+rVV10. A barrier is its top over the starting state, so it leaves out the larger climb from any lower structure on the way. On a free path the rows of atoms needn't reverse in step, so its barrier depends on the cell's size. The main method is r²SCAN+rVV10. The other methods have only the saddle that is highest in the main one. Barriers have no measured values. The nearest checks against measurements follow, for r²SCAN+rVV10. The steepest slope of a uniform reversal's energy against its polarisation, in stress-free cells, against alloy films' coercive fields: 4.0 times as large on 9 values (mark 50%). This missed our marks. In clamped AlScN it's 6 times. Films switch by nuclei and moving walls. That slope's relative changes, against those of coercive fields: the changes are 39% off; 12 of 14 go the right way. This met our marks."], "members": [{"member": "Mg", "r²SCAN+rVV10": 102.7, "r²SCAN": 97.0, "PBEsol": 96.0, "LDA": 102.5, "HSE06": 93.4}, {"member": "Ca", "r²SCAN+rVV10": 93.4, "r²SCAN": 88.5, "PBEsol": 86.6, "LDA": 92.4, "HSE06": 85.0}, {"member": "Zn", "r²SCAN+rVV10": 102.5, "r²SCAN": 96.8, "PBEsol": 96.0, "LDA": 102.7, "HSE06": 93.0}, {"member": "Be", "r²SCAN+rVV10": 100.8, "r²SCAN": 95.3, "PBEsol": 95.7, "LDA": 101.8, "HSE06": 90.7}, {"member": "Sr", "r²SCAN+rVV10": 87.9, "r²SCAN": 84.8, "PBEsol": 81.6, "LDA": 86.2, "HSE06": 83.2}], "agreement": {"margin": 2.0, "all methods": {"on_each_member's_sign": {"agree": 5, "disagree": 0}, "on_each_pair's_order": {"agree": 6, "disagree": 0, "too_close_to_tell": 4}}, "r²SCAN against r²SCAN+rVV10": {"on_each_member's_sign": {"agree": 5, "disagree": 0}, "on_each_pair's_order": {"agree": 7, "disagree": 0, "too_close_to_tell": 3}, "mean_difference": -4.98, "mean_absolute_difference_as_percent_of_the_mean_size": 5.1, "mean_absolute_difference_in_changes_between_members_as_percent_of_their_mean_size": 15.5}, "PBEsol against r²SCAN+rVV10": {"on_each_member's_sign": {"agree": 5, "disagree": 0}, "on_each_pair's_order": {"agree": 7, "disagree": 0, "too_close_to_tell": 3}, "mean_difference": -6.28, "mean_absolute_difference_as_percent_of_the_mean_size": 6.4, "mean_absolute_difference_in_changes_between_members_as_percent_of_their_mean_size": 9.8}, "LDA against r²SCAN+rVV10": {"on_each_member's_sign": {"agree": 5, "disagree": 0}, "on_each_pair's_order": {"agree": 7, "disagree": 0, "too_close_to_tell": 3}, "mean_difference": -0.34, "mean_absolute_difference_as_percent_of_the_mean_size": 0.8, "mean_absolute_difference_in_changes_between_members_as_percent_of_their_mean_size": 17.1}, "HSE06 against r²SCAN+rVV10": {"on_each_member's_sign": {"agree": 5, "disagree": 0}, "on_each_pair's_order": {"agree": 6, "disagree": 0, "too_close_to_tell": 4}, "mean_difference": -8.4, "mean_absolute_difference_as_percent_of_the_mean_size": 8.6, "mean_absolute_difference_in_changes_between_members_as_percent_of_their_mean_size": 30.7}}}, {"quantity": "the polarisation that reverses by the layered hexagonal structure, in μC/cm²", "methods_and_checks": ["DFT, from structures that the learned potential PET-MAD proposed. Each semilocal functional has its own relaxations, and any other method is a single point on those of r²SCAN+rVV10. The nearest checks against measurements follow, for r²SCAN+rVV10. The polarisation, against the remanent one of AlScN, AlBN, AlYN, AlGdN, GaScN and ZnMgO films: 7% off on 15 values (mark 10%); the changes are 37% off; 6 of 6 go the right way. This met our marks."], "members": [{"member": "Mg", "r²SCAN+rVV10": 126.6, "r²SCAN": 126.2, "PBEsol": 126.4, "LDA": 128.9}, {"member": "Ca", "r²SCAN+rVV10": 123.5, "r²SCAN": 123.1, "PBEsol": 123.4, "LDA": 125.8}, {"member": "Zn", "r²SCAN+rVV10": 127.5, "r²SCAN": 127.0, "PBEsol": 127.3, "LDA": 129.9}, {"member": "Be", "r²SCAN+rVV10": 130.2, "r²SCAN": 129.6, "PBEsol": 129.9, "LDA": 132.5}, {"member": "Sr", "r²SCAN+rVV10": 123.3, "r²SCAN": 122.7, "PBEsol": 123.0, "LDA": 125.4}], "agreement": {"margin": 0.3, "all methods": {"on_each_member's_sign": {"agree": 5, "disagree": 0}, "on_each_pair's_order": {"agree": 9, "disagree": 0, "too_close_to_tell": 1}}, "r²SCAN against r²SCAN+rVV10": {"on_each_member's_sign": {"agree": 5, "disagree": 0}, "on_each_pair's_order": {"agree": 9, "disagree": 0, "too_close_to_tell": 1}, "mean_difference": -0.5, "mean_absolute_difference_as_percent_of_the_mean_size": 0.4, "mean_absolute_difference_in_changes_between_members_as_percent_of_their_mean_size": 3.4}, "PBEsol against r²SCAN+rVV10": {"on_each_member's_sign": {"agree": 5, "disagree": 0}, "on_each_pair's_order": {"agree": 9, "disagree": 0, "too_close_to_tell": 1}, "mean_difference": -0.22, "mean_absolute_difference_as_percent_of_the_mean_size": 0.2, "mean_absolute_difference_in_changes_between_members_as_percent_of_their_mean_size": 2.8}, "LDA against r²SCAN+rVV10": {"on_each_member's_sign": {"agree": 5, "disagree": 0}, "on_each_pair's_order": {"agree": 9, "disagree": 0, "too_close_to_tell": 1}, "mean_difference": 2.28, "mean_absolute_difference_as_percent_of_the_mean_size": 1.8, "mean_absolute_difference_in_changes_between_members_as_percent_of_their_mean_size": 3.4}}}]}